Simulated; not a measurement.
{"formula": "CsPbPdF6", "space_group": "Imma", "property": "relaxed structure and formation energy", "method": {"name": "r²SCAN", "program": "dft", "known_error": "On oxides and halides in our tests, it missed measured formation enthalpies by 0.07 eV per atom and volumes by 1% on average. Its competing phases and elements may have used any of our builds. Put on one zero, their energies agreed within 0.13 meV per atom in nine of ten, but about one magnetic run in fifty ended in another state."}, "notes": ["A learned potential took the relaxation's first steps, and DFT finished it. No distortion of lower symmetry was looked for, except any that an order of spins or orbitals brings, so the crystal may be unstable against one.", "The values with spin–orbit coupling rest on a further run, with no atom moved and the spins started along c. All the others leave it out. In our tests on four compounds of Pb, formation energies lay 0.12 eV per atom below measured enthalpies on average without the coupling, and 0.03 below with it.", "The hull is built from a list of measured and predicted phases of these elements, in the same method. Most of those were relaxed by a learned potential and then loosely by DFT, which in a few left the potential's cell as it was.", "In our tests the cohesive energies of 22 transition metals missed by 0.4 eV per atom on average, and a compound carries its elements' errors in proportion.", "Without spin–orbit coupling, which lowers free atoms of Tl, Pb, Bi and Po, the cohesive energy is too high.", "A label such as F1 counts that element's sites, in the structure's order.", "The formation energy is relative to bcc Cs, fcc Pb, fcc Pd (ferromagnetic in r²SCAN, unlike the real metal; the moments lower that metal by about 10 meV per Pd atom) and F₂ molecules.", "Our list of phases has no other structure of this formula, so none was compared.", "Its gap is called direct or indirect in the zone of the magnetic cell, which is twice as large as the crystal's primitive cell and folds its bands.", "r²SCAN can choose the wrong magnetic order, or give one to a crystal that really has none."], "caution": "Some of these results are doubtful; see the notes after them.", "structure": {"cell": {"a": 8.007, "b": 8.13, "c": 10.367}, "sites": [["Cs", "4e", 0, 0.25, 0.6574], ["Pb", "4c", 0.25, 0.25, 0.25], ["Pd", "4a", 0, 0, 0], ["F", "4e", 0, 0.25, 0.0668], ["F", "4e", 0, 0.25, 0.3747], ["F", "16j", 0.1732, 0.0258, 0.8678]], "relaxed_in": "r²SCAN", "before_relaxation": {"source": "a calculated one from the Alexandria database", "space_group": "Imma", "cell": {"a": 8.116, "b": 8.342, "c": 10.483}, "sites": [["Cs", "4e", 0, 0.25, 0.6562], ["Pb", "4c", 0.25, 0.25, 0.25], ["Pd", "4a", 0, 0, 0], ["F", "4e", 0, 0.25, 0.0525], ["F", "4e", 0, 0.25, 0.3733], ["F", "16j", 0.1735, 0.0199, 0.8664]]}}, "values": {"formation_energy_eV_per_atom": -2.241, "energy_above_hull_meV_per_atom": 30, "cohesive_energy_eV_per_atom": 3.67, "band_gap_eV": 1.23, "gap_is_direct": false, "least_direct_gap_eV": 1.27, "density_g_per_cm3": 5.52, "volume_Å3_per_atom": 18.75, "magnetic_order": "antiferromagnetic", "kind_of_order_is_decided_in_this_method": true, "net_moment_μB_per_formula_unit": 0.0, "formation_energy_with_spin_orbit_eV_per_atom": -2.2, "band_gap_with_spin_orbit_eV": 1.22, "dimensions_of_bonding": 3, "is_polar": false, "nearest_neighbours_Å": {"Pd–F": 1.96, "Pb–F": 2.38, "Cs–F": 2.93}, "neighbours": {"Cs": "9 F (1 at 2.93, 4 at 3.16 and 4 at 3.20 Å)", "Pb": "8 F (2 at 2.38, 4 at 2.63 and 2 at 2.76 Å)", "Pd": "6 F (4 at 1.96 and 2 at 2.15 Å) [PdF₆ octahedron, angles 83 to 97°]", "F1": "2 Pd at 2.15 Å (142° apart) and 2 Pb at 2.76 Å", "F2": "2 Pb at 2.38 Å (114° apart) and 1 Cs at 2.93 Å", "F3": "1 Pd at 1.96 Å, 1 Pb at 2.63 Å (Pd–F–Pb 114°) and 2 Cs at 3.16 and 3.20 Å"}, "shortest_distances_of_other_pairs_Å": {"Pb–Pd": 3.85}, "lowest_mixture_of_other_formulas": [{"formula": "Cs2PdF6", "space_group": "Fm-3m", "share_of_atoms": 0.5, "formation_energy_eV_per_atom": -2.358, "structure_is_from": "the Materials Project"}, {"formula": "Pb2PdF6", "space_group": "Cmce", "share_of_atoms": 0.5, "formation_energy_eV_per_atom": -2.185, "structure_is_from": "the Materials Project"}], "energy_above_that_mixture_meV_per_atom": 30}, "notes_on_the_results": {"notes": ["Through its 8 F, Pb shares edges with 2 Pb and 4 Pd. Through its 6 F, Pd shares edges with 4 Pb, and corners with 2 Pd (Pd–F–Pd 142°). That count leaves out Cs.", "Without a U, the gap in r²SCAN of a compound with moments on an open d shell can be several times too narrow."]}, "run_times": {"relaxation_and_ground_state": ["The learned potential PET-MAD, first guess at the structure, which DFT may not use (18 atoms): 14 s on 4 vCPUs (Intel Xeon).", "r²SCAN single point, 8 runs (18 atoms): from 11 s (4×4×4 k-mesh, light settings) to 37 s (4×4×4 k-mesh, spin-polarised, light settings) on 4 vCPUs (Intel Xeon), summing to 3.2 min.", "r²SCAN single point, 15 runs: from 9 s (18 atoms, 4×4×4 k-mesh, spin-polarised, light settings) to 29 s (36 atoms, 36 k-points, spin-polarised, light settings) on 16 vCPUs (Intel Xeon), summing to 5.0 min.", "r²SCAN relaxation, 4 runs (spin-polarised): from 27 s (18 atoms, 5×5×5 k-mesh, 5 steps) to 40 s (36 atoms, 3×3×3 k-mesh, 7 steps) on 16 vCPUs (Intel Xeon), summing to 2.2 min.", "r²SCAN single point (18 atoms, 288 k-points, spin-polarised): 2.9 min on 16 vCPUs (Intel Xeon).", "r²SCAN single point with band energies, 3 runs (36 atoms, spin-polarised): from 22 s (8 k-points, bands at 12 k-points) to 59 s (72 k-points, bands at 41 k-points) on 16 vCPUs (Intel Xeon), summing to 2.0 min.", "r²SCAN+SOC single point with band energies (36 atoms, 8 k-points, bands at 12 k-points): 55 s on 16 vCPUs (Intel Xeon).", "Together these used 3.7 vCPU-hours."]}}